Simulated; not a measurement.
{"formula": "SnGe2Si", "space_group": "I-42d", "property": "lattice thermal conductivity", "of": {"temperature_K": 300}, "method": {"name": "the phonons' Boltzmann equation with three-phonon, four-phonon and isotope scattering, and wave-like tunnelling between branches, on forces from r²SCAN", "program": "The DFT code, phono3py 4.13 and FourPhonon 1.3, with our own scripts for the force constants", "known_error": "In our test of r²SCAN near 300 K on 44 crystals that are bonded in three dimensions, it lay typically 13% above single crystals' measured values and 50% above polycrystals', and one in ten was off by a factor of 2."}, "notes": ["Sn and Ge are ordered here on sites with like surroundings, over which a real sample may mix them at random. The conductivity is the ordered model's. Scattering by disorder is left out, so the disordered alloy's may be several times lower, above all where it mixes unlike masses.", "The conductivity is a mean over directions, for the perfect lattice as it is at 0 K, whether or not that survives to this temperature.", "The force constants were fitted to the forces in 140 randomly displaced supercells, with Born charges found by perturbation theory with r²SCAN.", "The strongest bonds set the cubic forces' share, which says little of a loosely held atom.", "The carriers' medians are weighted by the heat that each mode carries, and that of the free path needn't be the product of the other two. These medians follow whichever modes still carry the heat, so more scattering can raise them.", "Branches are counted from the lowest at each wavevector.", "The phonons' mesh has 1,210 wavevectors, and a listed mode's share of the heat is that of all its equivalent wavevectors together. The modes nearest Γ also stand for the longer waves that the mesh misses, so their shares, and those of the lowest frequencies, depend on the mesh.", "Tunnelling between branches is in the conductivity, and is left out of the shares of the heat and of the medians.", "The grains' walls are taken to scatter every phonon. The values by axis within one grain have the bulk crystal's tunnelling.", "Wavevectors q are in the reciprocal axes of the conventional cell.", "The values leave out spin–orbit coupling."], "values": {"conductivity_W_per_m_K": 29, "conductivity_by_axis_W_per_m_K": {"a": 30, "b": 30, "c": 26}, "isotopically_pure_conductivity_W_per_m_K": 33, "conductivity_in_100_nm_grains_W_per_m_K": 8.7, "conductivity_by_axis_within_one_100_nm_grain_W_per_m_K": {"a": 9.4, "b": 9.4, "c": 7.2}, "frequency_below_which_heat_is_carried_in_100_nm_grains_cm-1": {"50%": 72, "90%": 173}, "percent_of_heat_by_the_lowest_three_branches_in_100_nm_grains": 48, "lattice_thermal_diffusivity_mm2_per_s": 19, "isochoric_heat_capacity_MJ_per_m3_K": 1.52, "heat_carriers": {"median_free_path_nm": 410, "median_speed_km_per_s": 2.5, "median_lifetime_ps": 150, "percent_of_heat_capacity_that_carries_half_the_heat": 0.79}, "frequency_below_which_heat_is_carried_cm-1": {"50%": 46, "90%": 102}, "percent_of_heat_by_frequency_cm-1": {"0 to 20": 12, "20 to 40": 35, "40 to 60": 24, "60 to 80": 12, "80 to 100": 6, "100 to 120": 2, "120 to 140": 2, "140 to 160": 1, "over 160": 4}, "percent_of_heat_by_branch": {"1": 32, "2": 23, "3": 24, "4": 3, "5": 4, "6": 4, "7 to 24": 10}, "modes_that_carry_the_most_heat": [{"branch": 3, "at": "q = (1/11, 0, 0)", "equivalent_wavevectors": 4, "frequency_cm-1": 25, "speed_km_per_s": 4.8, "lifetime_ps": 660, "percent_of_heat": 6.4}, {"branch": 1, "at": "q = (1/11, 0, 1/5)", "equivalent_wavevectors": 8, "frequency_cm-1": 20, "speed_km_per_s": 2.5, "lifetime_ps": 940, "percent_of_heat": 4.6}, {"branch": 3, "at": "q = (1/11, 0, 1/5)", "equivalent_wavevectors": 8, "frequency_cm-1": 40, "speed_km_per_s": 4.8, "lifetime_ps": 180, "percent_of_heat": 3.3}, {"branch": 3, "at": "q = (0, 0, 1/5)", "equivalent_wavevectors": 2, "frequency_cm-1": 27, "speed_km_per_s": 4.7, "lifetime_ps": 560, "percent_of_heat": 3.0}, {"branch": 1, "at": "q = (1/11, 1/11, 0)", "equivalent_wavevectors": 4, "frequency_cm-1": 19, "speed_km_per_s": 2.5, "lifetime_ps": 1100, "percent_of_heat": 2.6}, {"branch": 1, "at": "q = (2/11, 1/11, 1/5)", "equivalent_wavevectors": 16, "frequency_cm-1": 35, "speed_km_per_s": 2.6, "lifetime_ps": 280, "percent_of_heat": 2.2}, {"branch": 3, "at": "q = (1/11, 1/11, 1/5)", "equivalent_wavevectors": 8, "frequency_cm-1": 50, "speed_km_per_s": 5.0, "lifetime_ps": 120, "percent_of_heat": 2.0}, {"branch": 2, "at": "q = (1/11, 0, 1/5)", "equivalent_wavevectors": 8, "frequency_cm-1": 26, "speed_km_per_s": 3.2, "lifetime_ps": 230, "percent_of_heat": 1.9}], "heat_capacity_weighted_anharmonic_linewidth_percent_of_frequency": 0.26, "cubic_forces_at_classical_thermal_displacements_percent_of_harmonic": 15, "four_phonon_percent_of_heat_carrying_phonons_scattering": 9, "tunnelling_percent_of_conductivity": 1}, "structure": {"cell": {"a": 5.837, "c": 11.575}, "sites": [["Sn", "4a", 0, 0, 0], ["Ge", "8d", 0.2837, 0.25, 0.125], ["Si", "4b", 0, 0, 0.5]], "relaxed_in": "r²SCAN", "starting_structure": "a calculated one from the Alexandria database"}, "ground_state": {"method": "r²SCAN", "program": "dft", "energy_above_hull_meV_per_atom": 38, "magnetic_order": "none"}, "notes_on_the_results": {"notes": ["The conductivity would be 10% higher without four-phonon scattering, and 1% lower in the relaxation-time approximation.", "Our own correction for the longest sound waves, which phono3py's mesh samples poorly, gives 13% of the conductivity.", "By the fitted force constants, the lowest optical mode at Γ is 71 cm⁻¹, moving the atoms mostly perpendicular to c, with 55% of its kinetic energy on Sn and 42% on Ge; and the lowest mode of the waves that double the cell, at q = (1/2, 1/2, 0), is 57 cm⁻¹, moving the atoms mostly perpendicular to c, with 52% of its kinetic energy on Sn and 44% on Ge.", "A separate calculation of its harmonic spectrum, by frozen waves, found no imaginary mode at its own wavevectors.", "The remaining notes are on the crystal's structure and ground state.", "At its size, the gap in r²SCAN is typically 20 to 40% too narrow, by our tests, and can be under half the real one."]}, "run_times": {"this_property": ["Drawing of randomly displaced supercells: 2 s on 4 vCPUs (AMD EPYC).", "r²SCAN single point, 76 runs: from 8 s (32 atoms, 12 k-points) to 34 s (40 atoms, 9 k-points) on 16 vCPUs (AMD EPYC), summing to 16 min.", "r²SCAN single point, 68 runs: from 14 s (24 atoms, 9 k-points) to 28 s (24 atoms, 18 k-points) on 4 vCPUs (AMD EPYC), summing to 25 min.", "r²SCAN DFPT permittivity and Born charges with their ground state (8 atoms, 200 k-points, 2,025-point k-mesh for the density and further k-points of its own for the field's response): 62 s on 16 vCPUs (AMD EPYC).", "phono3py and FourPhonon, phonon Boltzmann transport with three-phonon scattering and randomly sampled four-phonon processes, after a fit of force constants to given forces (8 atoms, 1,210 three-phonon q-points): 3.5 min on 16 vCPUs (AMD EPYC).", "Together these used 7.2 vCPU-hours."]}}